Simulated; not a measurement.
{"formula": "CaSnIrO6", "space_group": "P-31c", "property": "effective masses", "method": {"name": "r²SCAN without spin–orbit coupling or phonons, as the bare bands' conductivity masses, averaged over each edge's carriers at 300 K", "program": "The DFT code and BoltzTraP2 26.3.1", "known_error": "We have no test on magnets or on bands as narrow as its holes', whose masses depend strongly on the functional, and whose real carriers often hop as small polarons."}, "notes": ["A carrier's mass is the harmonic mean over directions.", "The distance to the next band is the least at one k-point, among the states within 0.1 eV of the edge.", "The masses are averaged over magnetic domains.", "Spin–orbit coupling on its heavy atoms can change the masses markedly.", "The moments are held in their order, which a real crystal may have lost at 300 K. Another order, even of nearly the same energy, can halve or double a heavy mass.", "The remaining notes are on the crystal's structure and ground state.", "The magnetic orders were compared without spin–orbit coupling, which is strong on Ir, and can change which is lowest.", "r²SCAN can choose the wrong magnetic order, or give one to a crystal that really has none."], "caution": "Some of these results are doubtful; see the notes after them.", "structure": {"cell": {"a": 5.291, "c": 9.866}, "sites": [["Ca", "2b", 0, 0, 0], ["Sn", "2c", "1/3", "2/3", 0.25], ["Ir", "2d", "2/3", "1/3", 0.25], ["O", "12i", 0.0196, 0.3752, 0.6412]], "relaxed_in": "r²SCAN", "starting_structure": "a calculated one from the Alexandria database"}, "values": {"electron_mass_mₑ": 1.8, "electron_masses_by_direction_mₑ": {"in the ab plane": 1.3, "along c": 7.0}, "electron_density_of_states_mass_mₑ": 3.4, "effective_density_of_conduction_states_at_300_K_per_cm3": 1.5e+20, "distance_to_the_next_conduction_band_of_its_spin_eV": 0.0, "hole_mass_mₑ": 3.3, "hole_masses_by_direction_mₑ": {"in the ab plane": 2.4, "along c": 10}, "hole_density_of_states_mass_mₑ": 4.6, "effective_density_of_valence_states_at_300_K_per_cm3": 2.5e+20, "distance_to_the_next_valence_band_of_its_spin_eV": 0.0}, "ground_state": {"method": "r²SCAN", "program": "dft", "energy_above_hull_meV_per_atom": 42, "magnetic_order": "antiferromagnetic", "kind_of_order_is_decided_in_this_method": false}, "notes_on_the_results": {"notes": ["The gap of these bands, 0.65 eV, is well under HSE06's, 1.83, so their edges may be other states than the real ones, or have other shapes.", "The magnetic cell is twice as large as the crystal's primitive cell. That folds the bands, so the next band can be the same one, brought from another wavevector.", "The remaining notes are on the crystal's structure and ground state.", "The magnetic order is undecided, since the states that were compared may fill their orbitals differently.", "Without a U, the gap in r²SCAN of a compound with moments on an open d shell can be several times too narrow."]}, "run_times": {"this_property": ["r²SCAN single point with band energies, 5 runs (36 atoms, 90 k-points, spin-polarised): from 42 s (bands at 38 k-points) to 2.5 min (bands at 320 k-points) on 16 vCPUs (AMD EPYC), summing to 8.9 min.", "BoltzTraP2, band interpolation and Boltzmann transport (36 atoms, 22 bands, 518 irreducible k-points): 9 s on 4 vCPUs (AMD EPYC).", "Together these used 2.4 vCPU-hours."]}}